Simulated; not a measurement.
{"formula": "BaAgAuSiTe4", "space_group": "C2", "property": "lattice thermal conductivity", "of": {"temperature_K": 300}, "method": {"name": "the phonons' Boltzmann equation with three-phonon, four-phonon and isotope scattering, and wave-like tunnelling between branches, on forces from r²SCAN+rVV10", "program": "The DFT code, phono3py 4.13 and FourPhonon 1.3, with our own scripts for the force constants", "known_error": "In our tests near 300 K, some in PBEsol, crystals that were too anharmonic for this method or had imaginary modes came out at 0.3 to 4 times the measured value."}, "notes": ["Ag and Au are ordered here on sites with like surroundings, over which a real sample may mix them at random. The conductivity is the ordered model's. Scattering by disorder is left out, so the disordered alloy's may be several times lower, above all where it mixes unlike masses.", "An element's sites are numbered in the order in which the structure lists them.", "Wavevectors q are in the reciprocal axes of the conventional cell.", "The values leave out spin–orbit coupling.", "The remaining notes are on the crystal's structure and ground state.", "r²SCAN+rVV10 puts Cu's and Ag's filled d levels too high, so such a compound's gap is typically 0.6 to 1.1 eV too narrow, and can close."], "caution": "Some of these results are doubtful; see the notes after them.", "values": {"conductivity_W_per_m_K": null}, "structure": {"cell": {"a": 10.66, "b": 8.776, "c": 7.334, "beta": 131.82}, "sites": [["Ag", "2a", 0, 0, 0], ["Ba", "2b", 0, 0.6621, 0.5], ["Au", "2a", 0, 0.3273, 0], ["Si", "2b", 0, 0.1592, 0.5], ["Te", "4c", 0.1858, 0.3233, 0.8836], ["Te", "4c", 0.1899, -0.0048, 0.494]], "relaxed_in": "r²SCAN+rVV10", "starting_structure": "a calculated one from the Open Quantum Materials Database"}, "ground_state": {"method": "r²SCAN+rVV10", "program": "dft", "energy_above_hull_meV_per_atom": 33, "magnetic_order": "none"}, "notes_on_the_results": {"notes": ["The conductivity isn't settled, since at 300 K the calculated widths of its phonons are on average 27.2% of their frequencies, counting none as over 100%, and we trust this perturbation theory only up to 8%. Without four-phonon scattering, whose calculated rates are unsure once they are so high, the mean width would be 7.9%. The fitted force constants give no imaginary phonon.", "The solution itself came to 0.23 W/(m K), as a mean over directions. That and the figures below may be far off, and count as no values. In our tests, crystals that were too anharmonic mostly came out at 0.4 to 0.9 times their measured conductivities, but CuI at 4 times. The force constants were fitted to the forces in 178 randomly displaced supercells, with Born charges found by perturbation theory with r²SCAN.", "By direction, the solution came to 0.26 W/(m K) along a, 0.21 along b and 0.30 along c, and its principal values are 0.18, 0.21 and 0.31. The lowest lies 9° from the normal to b and c.", "The heat capacity is 1.24 MJ/(m³ K). In displacements as large as classical thermal motion's, the cubic forces are 23% of the harmonic ones. The strongest bonds set that figure, which says little of a loosely held atom. Over all the modes, most of which carry little heat, the phonons' widths are on average 27.2% of their frequencies, and would be 7.9% without four-phonon scattering. Four-phonon collisions make 45% of the scattering of those that carry the heat.", "Half of the heat is carried by phonons below 54 cm⁻¹, and nine tenths below 100, in a spectrum that reaches 366 and whose widest gap runs from 177 to 330. Half is carried by free paths of over 0.70 nm, in modes that hold 8.2% of the heat capacity. Half is carried by phonons that are faster than 0.87 km/s, and half by those that live longer than 0.85 ps. These medians follow whichever modes still carry the heat, so more scattering can raise them.", "By frequency, in steps of 20 cm⁻¹ from zero, the shares of the heat are 8, 18, 31, 21, 12 and 7%, with 3% above 120. By branch, counted from the lowest at each wavevector, the first 6 carry 3, 3, 2, 8, 12 and 12%, and the other 18 together 61%.", "These are the 8 modes with the largest shares of the heat on this mesh of 1,386 wavevectors, each with its number of equivalent wavevectors, its frequency, speed and lifetime, and their joint share: branch 2 at q = (0, 0, 1/11), ×2, 7 cm⁻¹, 1.5 km/s, 3.7 ps, 0.5%; branch 3 at q = (0, 1/9, 0), ×2, 10 cm⁻¹, 2.2 km/s, 2.1 ps, 0.5%; branch 4 at q = (1/7, 1/9, −1/11), ×4, 20 cm⁻¹, 2.5 km/s, 0.65 ps, 0.4%; branch 3 at q = (1/7, 1/9, 0), ×4, 13 cm⁻¹, 1.8 km/s, 1.2 ps, 0.4%; branch 1 at q = (1/7, 1/9, 0), ×4, 7 cm⁻¹, 1.0 km/s, 3.5 ps, 0.3%; branch 8 at q = (4/7, 1/9, −3/11), ×4, 58 cm⁻¹, 1.9 km/s, 1.4 ps, 0.3%; branch 4 at q = (1/7, 0, −1/11), ×2, 17 cm⁻¹, 2.8 km/s, 0.80 ps, 0.3%; branch 9 at q = (1/7, 2/3, 0), ×4, 71 cm⁻¹, 1.7 km/s, 1.3 ps, 0.3%. The modes nearest Γ also stand for the longer waves that the mesh misses, so their shares, and those of the lowest frequencies, depend on the mesh. The four-phonon rates are sampled at random, so the lifetime and share of a mode that is scattered mostly that way can be far off.", "It would be 64% higher without four-phonon scattering, the same with one isotope of each element, and the same by relaxation times, which treat every collision as resisting the flow. Tunnelling between modes gives 66% of it, or 0.15 W/(m K), which is left out of the shares of the heat above. In grains of 100 nm, whose walls scatter every phonon, it is 0.23 W/(m K), or 100% as much. That includes 0.15 W/(m K) of tunnelling, which was calculated again with the walls' scattering added to the modes' widths. Of the heat in those grains, tunnelling aside, half is carried below 54 cm⁻¹ and nine tenths below 100, and the lowest three branches carry 8%. With tunnelling, the conductivity within such a grain is 0.26 W/(m K) along a, 0.21 along b and 0.30 along c. Tunnelling isn't calculated again for the mean values without four-phonon scattering and with one isotope of each element, but is held at 0.15 W/(m K).", "By the fitted force constants, the lowest optical mode at Γ is 12 cm⁻¹, with 35% of its kinetic energy on Ag, 28% on Te (19% on Te2), 20% on Ba and 16% on Au; and the lowest mode of the waves that double the cell, at the zone-boundary point q = (1, 0, 0), is 11 cm⁻¹, with 62% of its kinetic energy on Ag, 26% on Au and 12% on Te. Under 40 cm⁻¹ the fit can be off by tens of cm⁻¹, and can hide a weak instability. A mode can be low because its atoms are heavy, so these shares needn't show which atom is held most loosely.", "At 300 K its phonons are strongly damped. Heat then also shifts their frequencies, which is left out, and can change the value by a third or more.", "In its harmonic spectrum, by frozen waves, a mode at Γ or on the zone's boundary is too soft, beside the calculation's noise, to be sure of its frequency or that it's real."]}, "run_times": {"this_property": ["Drawing of randomly displaced supercells: 1 s on 4 vCPUs (AMD EPYC).", "r²SCAN+rVV10 single point, 182 runs: from 10 s (24 atoms, 18 k-points) to 51 s (40 atoms, 24 k-points) on 16 vCPUs (AMD EPYC), summing to 81 min.", "r²SCAN DFPT permittivity and Born charges with their ground state (8 atoms, 180 k-points, 9×9×9 k-mesh for the density and further k-points of its own for the field's response): 2.4 min on 16 vCPUs (AMD EPYC).", "phono3py and FourPhonon, phonon Boltzmann transport with three-phonon scattering and randomly sampled four-phonon processes, after a fit of force constants to given forces (8 atoms, 1,386 three-phonon q-points): 7.3 min on 16 vCPUs (AMD EPYC).", "Together these used 24 vCPU-hours."]}}